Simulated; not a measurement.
{"formula": "C30H22Cl2N2O4Pt", "space_group": "P-1", "property": "band gap", "method": {"name": "HSE06, without phonons or spin–orbit coupling, but for the values that name the coupling", "program": "dft", "known_error": ""}, "notes": ["If this gap lies between the filled and the empty d levels of Pt, excitations within that shell can absorb light far below it.", "The change that spin–orbit coupling makes to the gap is from HSE06 made self-consistent with it.", "Coordinates of k are in the reciprocal axes of the conventional cell."], "values": {"band_gap_eV": 3.25, "gap_type": "direct", "valence_top_at": "zone-boundary point k = (0, 0.5, 0)", "conduction_bottom_at": "zone-boundary point k = (0, 0.5, 0)", "least_direct_gap_eV": 3.25, "band_gap_with_spin_orbit_eV": 3.05, "least_direct_gap_with_spin_orbit_eV": 3.05}, "structure": {"cell": {"a": 6.895, "b": 9.32, "c": 10.461, "alpha": 91.76, "beta": 92.65, "gamma": 77.67}, "sites": [["N", "2i", 0.1869, 0.1395, 0.9641], ["H", "2i", 0.0341, 0.5785, 0.7466], ["H", "2i", 0.1282, 0.2342, 1.0129], ["H", "2i", 0.1421, 0.9398, 0.5367], ["H", "2i", 0.1961, 0.7898, 0.1378], ["H", "2i", 0.247, 0.0344, 0.3351], ["H", "2i", 0.2905, 0.2567, 0.2167], ["H", "2i", 0.3164, 0.0908, 1.0132], ["H", "2i", 0.3382, 0.4091, 0.4619], ["H", "2i", 0.3457, 0.719, 0.635], ["H", "2i", 0.4316, 0.6435, 0.8583], ["H", "2i", 0.4799, 0.3763, 0.8974], ["Pt", "1a", 0, 0, 0], ["C", "2i", 0.059, 0.6164, 0.1974], ["C", "2i", 0.0869, 0.4659, 0.22], ["C", "2i", 0.1301, 0.2869, 0.7706], ["C", "2i", 0.2159, 0.6728, 0.154], ["C", "2i", 0.2375, 0.1714, 0.8382], ["C", "2i", 0.269, 0.3731, 0.199], ["C", "2i", 0.2776, 0.8853, 0.4919], ["C", "2i", 0.3368, 0.9394, 0.3823], ["C", "2i", 0.3712, 0.255, 0.6134], ["C", "2i", 0.3983, 0.5793, 0.135], ["C", "2i", 0.3936, 0.7595, 0.5485], ["C", "2i", 0.4258, 0.4297, 0.157], ["C", "2i", 0.4305, 0.3118, 0.5039], ["C", "2i", 0.4201, 0.0826, 0.7913], ["C", "2i", 0.4844, 0.1305, 0.6722], ["O", "2i", 0.1956, 0.3278, 0.6605], ["O", "2i", 0.4826, 0.0225, 0.148], ["Cl", "2i", 0.0843, 0.8613, 0.8169]], "relaxed_in": "r²SCAN+rVV10", "starting_structure": "a measured one from the Crystallography Open Database"}, "ground_state": {"method": "r²SCAN+rVV10", "program": "dft", "energy_above_hull_meV_per_atom": 239, "band_gap_eV": 2.19, "band_gap_with_spin_orbit_eV": 2.0, "magnetic_order": "none"}, "run_times": {"this_property": ["HSE06 single point with band energies (61 atoms, 18 k-points, bands at 6 k-points): 79 s on 32 vCPUs (Intel Xeon).", "HSE06 single point (61 atoms, 8 k-points): 23 s on 32 vCPUs (Intel Xeon).", "HSE06+SOC single point (61 atoms, 8 k-points): 3.5 min on 32 vCPUs (Intel Xeon).", "Together these used 2.8 vCPU-hours."]}}